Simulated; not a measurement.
{"formula": "AgAuCl4", "space_group": "C2/c", "property": "point defect", "of": {"defect": "F on Cl's site", "site": ["Cl", "8f", 0.1206, 0.016, 0.4087]}, "method": {"name": "r²SCAN+rVV10 supercell at one k-point, searched from several starting structures in PBEsol, corrected for its size, and set against HSE06's band edges", "program": "VASP 6.6.1, with our DFT code for the band edges and the permittivity, and pydefect 0.10.1 for the correction", "known_error": "This sort of defect wasn't checked systematically, but donors' levels deeper than 0.1 eV were 0.4 eV from measured ones on average, and anion vacancies' 0.6 eV, and localised holes were up to 0.8 eV too deep; formation energies were 0.5 eV off for Schottky and Frenkel pairs, nearly all in halides, and a like calculation of neutral oxygen vacancies was 0.8 eV off."}, "notes": ["Charges from +2 to −2 were calculated, in a supercell of 60 atoms whose images lie 11.8 Å apart. There, at one mean-value k-point, away from Γ, VASP relaxed 16 defect structures with PBEsol, and then, with r²SCAN+rVV10, the best at each charge that the defect held. A relaxation stops, often at its first step in the second functional, once it is predicted to gain under 4 meV more in the first or 8 meV in the second, and that gain is counted. One that runs out of steps may have up to 50 meV left. The size correction (after Kumagai and Oba) uses a static permittivity of 5.8 to 8.4 by axis. Of two sites it is on the one that is lowest at a charge of 0, by 0.00 eV in PBEsol. Its other charges were started only there, and on another site its levels may differ.", "The remaining notes are on the crystal's structure and ground state.", "r²SCAN+rVV10 puts Cu's and Ag's filled d levels too high, so such a compound's gap is typically 1 to 2 eV too narrow, and can close."], "caution": "Some of these results are doubtful; see the notes after them.", "values": {"host_band_gap_eV": 1.77, "stable_charges": [1, 0], "transition_levels": [{"charges": "+1/0", "above_valence_band_eV": 0.17, "below_conduction_band_eV": 1.6, "kind": "hole localised at the defect"}], "formation_energy_with_fermi_level_at_valence_band_top_eV": {"+1": -0.02, "0": 0.15, "-1": 2.31}, "formation_energy_with_fermi_level_in_mid_gap_eV": 0.15, "growth_for_these_energies": {"chemical_potentials_from_elements_at_0_K_eV": {"F": -1.78, "Cl": -0.7}, "in_equilibrium_with": ["elemental Au", "solid AgCl from the Materials Project", "solid AgAuF₄ from the Materials Project"]}, "unpaired_electrons": {"+1": 1, "0": 0}, "capture_of_a_carrier": {"charge_before": 1, "captures": "electron", "zero_phonon_line_eV": 1.6, "relaxation_energy_eV": 0.33, "mean_phonon_energy_meV": 22, "huang_rhys_factor": 15.3, "classical_barrier_to_nonradiative_capture_eV": 1.21, "emission_peak_if_radiative_eV": 1.27, "emission_width_at_300_K_eV": 0.32}}, "structure": {"cell": {"a": 12.405, "b": 4.024, "c": 13.041, "beta": 117.84}, "sites": [["Ag", "4e", 0, 0.4836, 0.25], ["Au", "4a", 0, 0, 0], ["Cl", "8f", 0.1206, 0.016, 0.4087], ["Cl", "8f", 0.1404, 0.3197, 0.6502]], "relaxed_in": "r²SCAN+rVV10", "starting_structure": "a measured one from the Crystallography Open Database"}, "ground_state": {"method": "r²SCAN+rVV10", "program": "our DFT code", "energy_above_hull_meV_per_atom": 0, "magnetic_order": "none"}, "notes_on_the_results": {"notes": ["Aligned by the mean electrostatic potential, HSE06's valence-band top lies 0.74 eV below r²SCAN+rVV10's, and its conduction-band bottom 0.36 eV above r²SCAN+rVV10's, whose gap is 0.67 eV with the supercell's settings. These values leave out spin–orbit coupling, which widens the ground state's gap by 0.03 eV. Unless it is said below, a deep level stays put while those edges move, so its depth changes by that edge's shift.", "At the level (+1/0) the hole is localised on a single Ag (one with 5 Cl neighbours). Its energy is taken from the orbital that it empties, in the distorted cell with that orbital filled, since r²SCAN would spread it out, and moves with the valence-band top from r²SCAN to HSE06. No negative state was found to be stable in the gap (though the crossing (0/−1) lies only 0.39 eV inside the conduction band).", "At a charge of 0, it has 1 Au at 1.99 Å and 2 Ag at 2.53 to 2.78 Å, where Cl had 1 Au at 2.31 Å and 2 Ag at 2.68 to 2.87 Å, and lies 0.4 Å off the site. At a charge of +1 the defect has the localised hole. 57% of its orbital is on one Ag, with 34% in all on four Cl nearby. The Ag's 5 bonds to Cl, of 2.62 to 2.88 Å, change by between −0.31 and +0.05 Å. The Ag moves 0.21 Å relative to those neighbours.", "By these energies the crystal can't form from Cl₂ at 1000 K and 1 bar (−1.20 eV for Cl), so the growth that needs the least of that gas is taken, whether or not it is the best.", "At a charge of +1 the defect can capture an electron from the conduction-band bottom, which frees 1.60 eV. The atoms then move, by 5.0 amu^½ Å in mass-weighted distance, and give 0.33 eV to phonons, so the emission peaks at 1.27 eV. Of that relaxation, 0.09 eV is the correction for the cell's size, mostly for the ions' polarisation beyond it. The motion and its forces are only those within the cell. By the forces that set off that motion, the phonons' mean energy is 22 meV, and so the Huang–Rhys factor is 15. That makes the band 0.20 eV wide at half its height in the cold, and 0.32 eV at 300 K. The two states' parabolas cross 1.2 eV up, which is the classical barrier to capture without light. Any error in HSE06's gap passes into these energies. Stiff modes rule the phonons' mean energy, so the Huang–Rhys factor is a lower bound. In our tests in GaN, this method's emission peaks were 0.15 to 0.9 eV too low.", "With the Fermi level at the valence-band top, the formation energy is 4.79 eV at a charge of −2. By these runs that charge is never stable, and in a larger cell the defect may not keep it.", "With the Fermi level less than 0.02 eV above the valence-band top its energy is below zero, so it would form until it had pushed the Fermi level back.", "At a charge of −1, where it isn't stable, the last carriers may be the band's own, which only so small a cell holds near the defect. An electron that might trap itself beside it wasn't sought. Only the nearest neighbours are listed, so longer bonds may be left out."]}, "run_times": {"this_property": ["Our DFT code, r²SCAN single point, 2 runs (12 atoms): 18 s (36 k-points) and 40 s (162 k-points) on 4 vCPUs (AMD EPYC).", "Our DFT code, r²SCAN single point with band energies (12 atoms, 108 k-points, bands at 146 k-points): 13 s on 16 vCPUs (AMD EPYC).", "Our DFT code, r²SCAN single point with band energies (12 atoms, 108 k-points, bands at 5 k-points): 27 s on 4 vCPUs (AMD EPYC).", "Our DFT code, HSE06 single point with band energies (12 atoms, 64 k-points, bands at 1 k-point): 3.6 min on 16 vCPUs (Intel Xeon).", "Our DFT code, r²SCAN single point with band energies (12 atoms, 100 k-points, bands at 4 k-points): 12 s on 4 vCPUs (Intel Xeon).", "Our DFT code, r²SCAN DFPT Γ-point phonons, permittivity and Born charges with their ground state (12 atoms, 162 k-points, further k-points of its own for the field's response): 90 s on 16 vCPUs (Intel Xeon).", "pydefect, finite-size charge corrections, 19 runs: 2 to 3 s each on 4 vCPUs, summing to 53 s.", "Its runs, timed or not, include those on the perfect crystal, and any on an element, but not those behind its hull of competing phases."]}}